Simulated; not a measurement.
{"formula": "PtSe2Br2", "space_group": "C2/m", "property": "spin–orbit splittings at the band edges", "method": {"name": "r²SCAN with spin–orbit coupling", "program": "dft", "known_error": "In our tests on 11 semiconductors with no atom heavier than tellurium, r²SCAN's split-off energies were typically 5% under the measured ones (in Carrier and Wei, arXiv:cond-mat/0403409), while its gaps are usually too narrow, and its spin splittings have had only one test against measurement (Sakano et al., arXiv:1205.3005)."}, "notes": ["The bands, and so the gap, were made self-consistent with spin–orbit coupling, with no atom moved.", "The crystal has an inversion, which with time reversal keeps every level twofold, so no band's spins are split.", "Coordinates of k are in the reciprocal axes of the conventional cell."], "caution": "The crystal's structure or ground state is in some doubt; see the notes after the results.", "values": {"r²SCAN_gap_without_the_coupling_eV": 0.95, "r²SCAN_gap_with_the_coupling_eV": 0.96, "valence_top_at": "near k = (0.92, 0, −0.5)", "conduction_bottom_at": "near k = (0.06, 0.44, 0)", "valence_spin_splitting_meV": 0, "valence_spin_splitting_coefficient_α_eV_Å": 0, "conduction_spin_splitting_meV": 0, "conduction_spin_splitting_coefficient_α_eV_Å": 0}, "structure": {"cell": {"a": 14.173, "b": 3.78, "c": 4.665, "beta": 98.9}, "sites": [["Pt", "2a", 0, 0, 0], ["Se", "4i", 0.4417, 0, 0.2846], ["Br", "4i", 0.1666, 0, 0.2578]], "relaxed_in": "r²SCAN+rVV10", "starting_structure": "a guess, made by putting other elements into another crystal's structure, and relaxing or resizing it with learned potentials"}, "ground_state": {"method": "r²SCAN+rVV10", "program": "dft", "energy_above_hull_meV_per_atom": 0, "magnetic_order": "none"}, "notes_on_the_results": {"notes": ["Without the coupling, neither edge is a threefold level that lies clear of the other bands, so no split-off energy is given.", "The remaining notes are on the crystal's structure and ground state.", "In our tests on compounds of Rh, Ir, Pd, Pt or Au with oxygen or a halogen, so narrow a gap in r²SCAN+rVV10 was typically 45 to 65% narrower than HSE06's, which may itself be too wide."]}, "run_times": {"this_property": ["r²SCAN single point, 2 runs (5 atoms): 6 s (100 k-points) and 9 s (288 k-points) on 4 vCPUs (Intel Xeon).", "r²SCAN single point with band energies, 3 runs (5 atoms, 196 k-points): from 8 s (bands at 40 k-points) to 18 s (bands at 282 k-points) on 4 vCPUs (Intel Xeon), summing to 43 s.", "r²SCAN+SOC single point with band energies (5 atoms, 120 k-points, with a search for the band edges over many further k-points): 8 s on 16 vCPUs (AMD EPYC).", "Together these used 6.0 vCPU-minutes."]}}